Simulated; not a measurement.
{"formula": "TaCoAl5", "space_group": "P4/mmm", "property": "Bader charges", "method": {"name": "r²SCAN, with Bader's analysis of the density", "program": "our DFT code", "known_error": "In our tests on over 100 crystals, our DFT code's and VASP's mean charges of an element differed by 0.01 e in the median, and by about 0.3 e at most, in perchlorates, where our DFT code's match a calculation with all the electrons."}, "notes": ["Sites are numbered by element in the order of the structure's list, and are given only where an element's atoms differ by 0.05 e or more.", "A Bader charge is not an oxidation state: in a salt it's usually smaller, and in an alloy it also counts how the atoms share the space.", "Our own script averages the atoms' charges, and gives any maximum of the density on a bond between two like atoms of a non-metal or metalloid to those atoms.", "Electrons between the atoms, as in an electride, count as an atom's unless the density has a maximum there.", "The values leave out spin–orbit coupling.", "The remaining notes are on the crystal's structure and ground state.", "r²SCAN puts the magnetic metals Cr, Fe and Co too low in energy beside many of their compounds, so one that has been made can seem unstable, most of all where that element is among its competing phases."], "values": {"mean_charges_e": {"Ta": -0.66, "Co": -3.92, "Al": 0.92}, "charges_of_unlike_sites_e": {"Al1": 0.03, "Al2": 1.14}, "mean_basin_volumes_Å3": {"Ta": 22.0, "Co": 28.5, "Al": 11.1}}, "structure": {"cell": {"a": 4.038, "c": 6.496}, "sites": [["Ta", "1a", 0, 0, 0], ["Co", "1b", 0, 0, 0.5], ["Al", "1c", 0.5, 0.5, 0], ["Al", "4i", 0, 0.5, 0.3002]], "relaxed_in": "r²SCAN", "starting_structure": "a calculated one from the Alexandria database"}, "ground_state": {"method": "r²SCAN", "program": "our DFT code", "energy_above_hull_meV_per_atom": 97, "magnetic_order": "none"}, "run_times": {"this_property": ["Our DFT code, r²SCAN single point with Bader charges (7 atoms, 810 k-points): 22 s on 4 vCPUs (AMD EPYC)."]}}